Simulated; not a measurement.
{"formula": "Y4SnGe2", "space_group": "I-42d", "property": "orbital make-up of the electronic states", "method": {"name": "r²SCAN, with Löwdin's projections of the states", "program": "our DFT code", "known_error": "In our tests on 61 crystals, our DFT code and VASP agreed within 0.05 eV on a centre and 1 point on a share nine times in ten, but another choice of orbitals often changes a share by 10 to 60% of itself, and typically moves a centre by 0.1 eV, or by 0.3 for an early metal's d and 0.7 for a metal's p."}, "notes": ["Our DFT code projects the states on free atoms' orbitals, made orthogonal by Löwdin's method, and our own script averages over energy, so counts and shares are approximate.", "A shell's centre is the mean energy of the middle 80% of its filled states, over all its element's atoms, and its marks are the means around their 10% and 90% points. Its count includes its share of the bonds, so a formally empty shell has one too.", "Energies are from the Fermi level, and states are counted down to −17 eV. A shell may have gaps between its marks, so its centre is a mean and needn't be a level. Weight in a distant band can pull a mark far out, and the centre too.", "Densities of states are of both spins, and are converged to about 5%, except beside narrow peaks and in dips. Those at the Fermi level are averaged over about 0.1 eV, so beside a steep edge they take in its tail.", "The rest of the states lies in shells that aren't named, such as most elements' outer s, or in no orbital, as between the atoms. Most metals' empty p shells aren't projected on, so their neighbours' counts and shares take in part of that weight.", "The d shell of Y is wide enough to take in part of the neighbours' states, so its weight in the filled states and at the Fermi level can be too high.", "These states are calculated without spin–orbit coupling, which would split Sn 5p."], "caution": "Some of these results are doubtful; see the notes after them.", "structure": {"cell": {"a": 9.043, "c": 8.935}, "sites": [["Y", "16e", 0.0664, 0.1786, 0.3147], ["Sn", "4a", 0, 0, 0], ["Ge", "8d", 0.3731, 0.25, 0.125]], "relaxed_in": "r²SCAN", "starting_structure": "a calculated one from the Alexandria database"}, "values": {"filled_shells": {"Y 4d": {"electrons_per_atom": 2.0, "centre_eV": -2.29, "lower_mark_eV": -6.7, "upper_mark_eV": -0.9}, "Sn 5s": {"electrons_per_atom": 1.3, "centre_eV": -7.58, "lower_mark_eV": -8.0, "upper_mark_eV": -6.3}, "Sn 5p": {"electrons_per_atom": 3.2, "centre_eV": -2.11, "lower_mark_eV": -3.6, "upper_mark_eV": -1.0}, "Ge 4s": {"electrons_per_atom": 1.4, "centre_eV": -8.4, "lower_mark_eV": -8.9, "upper_mark_eV": -7.0}, "Ge 4p": {"electrons_per_atom": 3.3, "centre_eV": -2.14, "lower_mark_eV": -3.6, "upper_mark_eV": -1.1}}, "states_at_the_fermi_level_per_eV_per_atom": 0.084, "mean_states_per_eV_per_atom_in_ranges_from_the_fermi_level": {"−1.5 to 0 eV": 0.52, "−0.3 to 0 eV": 0.034, "0 to 0.3 eV": 0.84, "0 to 1.5 eV": 0.67}, "shares_at_the_fermi_level_percent": {"Y 4d": 89, "Ge 4p": 3, "Sn 5p": 2, "the rest": 5}, "states_at_the_fermi_level_per_eV_per_atom_of_its_element": {"Y 4d": 0.13, "Sn 5s": 0.001, "Sn 5p": 0.011, "Ge 4s": 0.001, "Ge 4p": 0.008}}, "ground_state": {"method": "r²SCAN", "program": "our DFT code", "energy_above_hull_meV_per_atom": 21, "magnetic_order": "none"}, "notes_on_the_results": {"notes": ["Averaged over about 0.1 eV, the curve that gives the ranges' means has 0.300 at its own Fermi level, so the figures at the Fermi level depend much on how the states are smeared and sampled.", "Within 1.5 eV of the Fermi level the density of states, per eV and atom and averaged over about 0.1 eV, is highest (1.28) at −1.30 eV. It stays above half of that from −2.38 to −1.12 eV, which reaches beyond those 1.5 eV. Within 1.5 eV of the Fermi level it is lowest (0.033) at −0.15 eV."]}, "run_times": {"this_property": ["Our DFT code, r²SCAN single point with density of states (14 atoms, 6×6×6 k-mesh, 11×11×11 k-mesh for the density of states): 71 s on 16 vCPUs (AMD EPYC)."]}}